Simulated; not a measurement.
{"formula": "SrMgZn2In2", "space_group": "P-3m1", "property": "relaxed structure and formation energy", "method": {"name": "r²SCAN", "program": "dft", "known_error": "On alloys and other crystals with few anions or none in our tests, it missed measured formation enthalpies by 0.05 eV per atom and volumes by 1.5% on average. Its competing phases and elements may have used any of our builds. Put on one zero, their energies agreed within 0.13 meV per atom in nine of ten, but about one magnetic run in fifty ended in another state."}, "notes": ["A learned potential took the relaxation's first steps, and DFT finished it. No distortion of lower symmetry was looked for, except any that an order of spins or orbitals brings, so the crystal may be unstable against one.", "The hull is built from a list of measured and predicted phases of these elements, in the same method. Most of those were relaxed by a learned potential and then loosely by DFT, which in a few left the potential's cell as it was.", "The states at the Fermi level are averaged over about 0.1 eV.", "Our list of phases has no other structure of this formula, so none was compared."], "structure": {"cell": {"a": 4.633, "c": 7.647}, "sites": [["Sr", "1a", 0, 0, 0], ["Mg", "1b", 0, 0, 0.5], ["Zn", "2d", "1/3", "2/3", 0.2973], ["In", "2d", "1/3", "2/3", 0.711]], "relaxed_in": "r²SCAN", "before_relaxation": {"source": "a calculated one from the Alexandria database", "space_group": "P-3m1", "cell": {"a": 4.709, "c": 7.611}, "sites": [["Sr", "1a", 0, 0, 0], ["Mg", "1b", 0, 0, 0.5], ["Zn", "2d", "1/3", "2/3", 0.2926], ["In", "2d", "1/3", "2/3", 0.7108]]}}, "values": {"formation_energy_eV_per_atom": -0.297, "energy_above_hull_meV_per_atom": 96, "cohesive_energy_eV_per_atom": 2.17, "band_gap_eV": 0.0, "states_at_fermi_level_per_eV_per_atom": 0.32, "unenhanced_sommerfeld_coefficient_mJ_per_K2_per_mol_of_atoms": 0.75, "density_g_per_cm3": 5.52, "volume_Å3_per_atom": 23.69, "magnetic_order": "none", "dimensions_of_bonding": 3, "is_polar": false, "nearest_neighbours_Å": {"Zn–In": 2.68, "Mg–Zn": 3.09, "Sr–In": 3.47}, "neighbours": {"Sr": "6 In at 3.47 Å, 6 Zn at 3.51 Å and 2 Mg at 3.82 Å", "Mg": "6 Zn at 3.09 Å, 6 In at 3.12 Å and 2 Sr at 3.82 Å", "Zn": "4 In (3 at 2.68 and 1 at 3.16 Å), 3 Mg at 3.09 Å and 3 Sr at 3.51 Å", "In": "4 Zn (3 at 2.68 and 1 at 3.16 Å), 3 Mg at 3.12 Å and 3 Sr at 3.47 Å"}, "lowest_mixture_of_other_formulas": [{"formula": "SrIn2", "space_group": "P6_3/mmc", "share_of_atoms": 0.5, "formation_energy_eV_per_atom": -0.621, "structure_is_from": "the Materials Project"}, {"formula": "MgZn2", "space_group": "P6_3/mmc", "share_of_atoms": 0.5, "formation_energy_eV_per_atom": -0.165, "structure_is_from": "the Materials Project"}], "energy_above_that_mixture_meV_per_atom": 96}, "notes_on_the_results": {"notes": ["The formation energy is relative to fcc Sr (ferromagnetic in r²SCAN, unlike the real metal; the moments lower that metal by about 8 meV per Sr atom), hcp Mg, hcp Zn and tetragonal In.", "No lower state came from starting with parallel spins."]}, "run_times": {"relaxation_and_ground_state": ["The learned potential PET-MAD, first guess at the structure, which DFT may not use (6 atoms): 11 s on 4 vCPUs (AMD EPYC).", "r²SCAN single point, 5 runs (6 atoms): from 7 s (288 k-points, light settings) to 12 s (756 k-points) on 4 vCPUs (Intel Xeon), summing to 50 s.", "r²SCAN relaxation (6 atoms, 320 k-points, 5 steps): 18 s on 4 vCPUs (Intel Xeon).", "r²SCAN single point with band energies (6 atoms, 375 k-points, bands at 190 k-points): 15 s on 4 vCPUs (Intel Xeon).", "Together these used 6.3 vCPU-minutes."]}}